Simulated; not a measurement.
{"material": "AlN with Sc on 12.5% of the cation sites, stress-free", "series": ["AlN with n Sc on cation sites, in a cell of 48 formula units, stress-free: the number n changes"], "method": "Plane-wave PAW DFT in our DFT code, with static nuclei, in a neutral periodic cell of 48 formula units, Al42Sc6N48. Structures were searched with the learned potential PET-MAD, which also proposed the steps, and relaxed on r²SCAN+rVV10's forces at the k-point (¼, ¼, ¼). Values in r²SCAN, PBEsol and LDA are each relaxed again in that functional, on its own lattice, and HSE06's are single points on the r²SCAN+rVV10 structures. Energies, gaps and charges are taken on four k-points that include Γ, after a search for lower electronic states, which also tries spin in the main method, and in the others if the gap is narrow. A gap is between the last filled and the first empty level there, a defect's included. The smooth cutoff is centred at 570 eV, or 510 eV in HSE06. The cell's size and c/a are free, and it keeps its hexagonal shape. The cations are in one fixed quasi-random arrangement. Coordinations are Hoppe's effective ones, with their weighted bond lengths. The dopants' and vacancies' sites aren't searched again in the reversed state, so it can differ in energy. Uniform reversal is a climbing elastic band on which the columns of atoms along c are held in step. The atoms are otherwise free. A barrier is its top over the starting state. That top wasn't tested for a second unstable direction, so a lower way may lie beside it. The polarisation is half the charge that a reversal moves along c, by Berry phases. Those phases, and the images' and the reversed state's energies, are at (¼, ¼, ¼). The steepest slope is the field along c at which the band's own path would run downhill throughout. Nothing is relaxed in a field, so it only estimates the intrinsic coercive field. Real films switch by nuclei and moving walls, at lower fields. The free path holds no atoms, and its barrier depends on the cell's size. It was searched with PET-MAD, on which its way between the saddles rests. The other methods have only the saddle that is highest in the main one.", "known_errors": ["The checks against measurements give mean differences, for r²SCAN+rVV10 unless another method is named. Our marks were set beforehand. A value's is in brackets, and changes between compositions or stresses have to be within 50% of their size, with 80% going the right way.", "The polarisation, against the remanent one of AlScN, AlBN, AlYN, AlGdN, GaScN and ZnMgO films: 7% off on 15 values (mark 10%); the changes are 37% off; 6 of 6 go the right way. This met our marks.", "The steepest slope of a uniform reversal's energy against its polarisation, in stress-free cells, against alloy films' coercive fields: 4.0 times as large on 9 values (mark 50%). This missed our marks. In clamped AlScN it's 6 times. Films switch by nuclei and moving walls.", "That slope's relative changes, against those of coercive fields: the changes are 39% off; 12 of 14 go the right way. This met our marks.", "Barriers have no measured values. Other dopants weren't checked, nor the effects of vacancies.", "VASP's r²SCAN+rVV10 differs by 1% on 6 barriers (of 228 meV per formula unit on average).", "In undoped crystals, on 24 barriers (of 409 meV per formula unit on average), the differences from the RPA are 3% for r²SCAN+rVV10, 4% for r²SCAN, 8% for PBEsol, 4% for LDA and 2% for HSE06.", "The free path is searched twice, the second time harder, and the lower sound one is kept. ", "Our DFT code warns that the Berry phases' mesh is coarse, but 2×2×4 k-points changed 7 polarisations by 0.2% at most.", "Another quasi-random arrangement of the dopants changed 12 uniform barriers by 4% on average, and 19 meV per formula unit at most."], "starting_state": {"r²SCAN+rVV10": {"a_A": 3.16, "c_A": 4.995, "c_over_a": 1.581, "mean_u": 0.3854, "least_and_most_buckling_of_a_column_A": [0.48, 0.62], "volume_per_cation_site_A3": 21.6, "by_element": {"Al": {"coordination": 4.0, "bond_A": 1.897, "bader_charge_e": 2.5}, "Sc": {"coordination": 4.0, "bond_A": 2.056, "bader_charge_e": 1.89}, "N": {"coordination": 3.9, "bond_A": 1.909, "bader_charge_e": -2.42}}}, "gap_eV": {"r²SCAN+rVV10": 4.57, "HSE06": 5.41}}, "uniform_reversal": {"by the layered hexagonal structure": {"motion": "Each buckled layer flattens, and buckles the other way.", "barrier_meV_per_formula_unit": {"r²SCAN+rVV10": 164.5, "r²SCAN": 173.4, "PBEsol": 131.9, "LDA": 128.5, "HSE06": 162.1}, "polarisation_uC_per_cm2": {"r²SCAN+rVV10": 126.8, "r²SCAN": 126.7, "PBEsol": 125.6, "LDA": 127.4}, "steepest_slope_as_a_field_there_and_back_MV_per_cm": {"r²SCAN+rVV10": [23.5, 23.4], "r²SCAN": [24.7, 24.5], "PBEsol": [19.6, 19.6], "LDA": [19.6, 19.6]}, "reversed_state's_energy_meV_per_formula_unit": {"r²SCAN+rVV10": 1.2, "r²SCAN": 1.2, "PBEsol": 1.0, "LDA": 1.1}, "r²SCAN+rVV10": {"anions'_mean_travel_against_the_cations_A": 1.145, "effective_charge_of_an_anion_over_that_travel_e": -2.98, "images": {"charge_switched_uC_per_cm2": [0.0, 8.1, 19.2, 35.3, 58.2, 88.4, 129.1, 165.2, 195.3, 218.0, 234.3, 245.4, 253.5], "energy_meV_per_formula_unit": [0.0, 12.4, 45.5, 94.9, 143.5, 164.2, 154.9, 164.4, 144.1, 96.0, 46.6, 13.6, 1.2], "largest_force_left_eV_per_A": 0.07}}, "top": {"r²SCAN+rVV10": {"a_A": 3.313, "c_A": 4.315, "c_over_a": 1.302, "mean_u": 0.5323, "least_and_most_buckling_of_a_column_A": [-0.15, -0.12], "volume_per_cation_site_A3": 20.5, "by_element": {"Al": {"coordination": 4.3, "bond_A": 1.932, "bader_charge_e": 2.52}, "Sc": {"coordination": 4.7, "bond_A": 2.086, "bader_charge_e": 1.88}, "N": {"coordination": 4.2, "bond_A": 1.946, "bader_charge_e": -2.44}}}, "gap_eV": {"r²SCAN+rVV10": 2.98, "HSE06": 3.89}}}}, "lowest_free_path_found": {"search": "PET-MAD relaxed 10 paths, towards 1 reversed state. The one that was kept, by its r²SCAN+rVV10 top, began as the route by the layered hexagonal structure, taken by single columns. It has 22 high summits in PET-MAD, of which r²SCAN+rVV10 refined 1.", "barrier_meV_per_formula_unit": {"r²SCAN+rVV10": 79.8, "r²SCAN": 76.4, "PBEsol": 77.8, "LDA": 81.0, "HSE06": 76.5}, "r²SCAN+rVV10": {"barrier_eV_per_cell": 3.83, "barrier_over_the_lowest_uniform_one": 0.49, "columns_at_the_top": {"under a fifth of the way": 10, "on their way": 1, "over four fifths of the way": 13}}, "top": {"r²SCAN+rVV10": {"a_A": 3.169, "c_A": 5.057, "c_over_a": 1.596, "mean_u": 0.5133, "least_and_most_buckling_of_a_column_A": [-0.65, 0.64], "volume_per_cation_site_A3": 22.0, "by_element": {"Al": {"coordination": 3.9, "bond_A": 1.891, "bader_charge_e": 2.5}, "Sc": {"coordination": 4.0, "bond_A": 2.06, "bader_charge_e": 1.89}, "N": {"coordination": 3.8, "bond_A": 1.903, "bader_charge_e": -2.42}}}, "gap_eV": {"r²SCAN+rVV10": 4.07, "HSE06": 4.81}}}, "changes": {"from": "AlN, stress-free", "the barrier to uniform reversal by the layered hexagonal structure, in meV per formula unit": {"r²SCAN+rVV10": -61.7, "r²SCAN": -61.4, "PBEsol": -62.6, "LDA": -65.6, "HSE06": -61.5, "methods_agree_on_the_sign": "yes"}, "the barrier on the lowest free path found, in meV per formula unit": {"r²SCAN+rVV10": -15.2, "r²SCAN": -15.0, "PBEsol": -14.7, "LDA": -15.0, "HSE06": -15.5, "methods_agree_on_the_sign": "yes"}, "the polarisation that reverses by the layered hexagonal structure, in μC/cm²": {"r²SCAN+rVV10": -8.2, "r²SCAN": -8.0, "PBEsol": -8.2, "LDA": -8.6, "methods_agree_on_the_sign": "yes"}}, "r²SCAN+rVV10_structure_at_the_top_by_the_layered_hexagonal_structure": {"cell_A": [[9.938, 0.0, 0.0], [0.0, 11.476, 0.0], [0.0, 0.0, 8.629]], "fractional_positions": {"Al": "0.9988 0.0011 0.9647; 0.1638 0.2492 0.9639; 0.0000 0.1639 0.2114; 0.1656 0.4160 0.2089; 0.9963 0.0005 0.4611; 0.1619 0.2496 0.4620; 0.9994 0.1655 0.7145; 0.1598 0.4123 0.7154; 0.0004 0.5010 0.9611; 0.1624 0.7532 0.9672; 0.0039 0.6693 0.2108; 0.1652 0.9183 0.2098; 0.9992 0.5017 0.4646; 0.1613 0.7524 0.4587; 0.9984 0.6672 0.7152; 0.1590 0.9187 0.7160; 0.3312 0.0005 0.9600; 0.5013 0.2434 0.9684; 0.3300 0.1675 0.2090; 0.4984 0.4122 0.2071; 0.5024 0.2466 0.4579; 0.3305 0.1668 0.7173; 0.3302 0.4982 0.9629; 0.5029 0.7533 0.9631; 0.3309 0.6701 0.2081; 0.4979 0.9206 0.2072; 0.5018 0.7545 0.4633; 0.5062 0.9200 0.7187; 0.6696 0.9996 0.9654; 0.8326 0.2474 0.9578; 0.6676 0.1617 0.2136; 0.6708 0.9981 0.4605; 0.8333 0.2456 0.4685; 0.6676 0.1613 0.7126; 0.8370 0.4169 0.7114; 0.6703 0.5015 0.9613; 0.8360 0.7519 0.9591; 0.8368 0.9182 0.2119; 0.6691 0.4988 0.4651; 0.8386 0.7530 0.4670; 0.6727 0.6707 0.7110; 0.8349 0.9183 0.7141", "Sc": "0.3325 0.0000 0.4692; 0.5047 0.4099 0.7215; 0.3312 0.4983 0.4623; 0.3310 0.6730 0.7205; 0.8363 0.4116 0.2173; 0.6677 0.6705 0.2184", "N": "0.0011 0.0009 0.2264; 0.1639 0.2498 0.2266; 0.0001 0.1641 0.4813; 0.1527 0.4104 0.4805; 0.9973 0.0024 0.7329; 0.1636 0.2478 0.7325; 0.9980 0.1669 0.9780; 0.1636 0.4150 0.9789; 0.0113 0.5075 0.2296; 0.1662 0.7529 0.2239; 0.0011 0.6657 0.4818; 0.1521 0.9130 0.4801; 0.0000 0.5010 0.7304; 0.1525 0.7580 0.7358; 0.9985 0.6664 0.9778; 0.1650 0.9191 0.9797; 0.3316 0.0020 0.2234; 0.4992 0.2453 0.2237; 0.3316 0.1795 0.4812; 0.5116 0.4088 0.4759; 0.3305 0.9985 0.7328; 0.5014 0.2327 0.7360; 0.3302 0.1668 0.9787; 0.5018 0.4143 0.9806; 0.3327 0.4991 0.2195; 0.4887 0.7590 0.2275; 0.3318 0.6797 0.4744; 0.5130 0.9150 0.4838; 0.3220 0.4936 0.7350; 0.5134 0.7571 0.7331; 0.3332 0.6685 0.9818; 0.5000 0.9201 0.9761; 0.6670 0.9965 0.2258; 0.8336 0.2351 0.2349; 0.6660 0.1627 0.4778; 0.8349 0.4152 0.4833; 0.6717 0.9996 0.7336; 0.8318 0.2488 0.7250; 0.6695 0.1648 0.9818; 0.8351 0.4139 0.9727; 0.6569 0.4944 0.2302; 0.8480 0.7570 0.2338; 0.6684 0.6674 0.4820; 0.8342 0.9185 0.4797; 0.6798 0.5072 0.7307; 0.8363 0.7532 0.7263; 0.6699 0.6687 0.9745; 0.8348 0.9162 0.9798"}}, "run_times": ["one route's r²SCAN+rVV10 relaxations and elastic bands in our DFT code, with starts and steps from PET-MAD (96 atoms): 644 s on 4 vCPUs (AMD EPYC).", "a search for paths with PET-MAD, and its r²SCAN+rVV10 saddles in our DFT code, 2 runs (96 atoms): 1,522 to 3,674 s each on 16 vCPUs (AMD EPYC).", "r²SCAN+rVV10 single points in our DFT code, with a search for lower electronic states and Bader charges (96 atoms): 372 s on 16 vCPUs (Intel Xeon).", "the phases, bands and saddle relaxed again in r²SCAN, in our DFT code, with steps from PET-MAD (96 atoms): 430 s on 8 vCPUs (AMD EPYC).", "r²SCAN single points in our DFT code, with a search for lower electronic states (96 atoms): 107 s on 16 vCPUs (AMD EPYC).", "the phases, bands and saddle relaxed again in PBEsol, in our DFT code, with steps from PET-MAD (96 atoms): 340 s on 8 vCPUs (AMD EPYC).", "PBEsol single points in our DFT code, with a search for lower electronic states (96 atoms): 29 s on 16 vCPUs (AMD EPYC).", "the phases, bands and saddle relaxed again in LDA, in our DFT code, with steps from PET-MAD (96 atoms): 235 s on 8 vCPUs (AMD EPYC).", "LDA single points in our DFT code, with a search for lower electronic states (96 atoms): 24 s on 16 vCPUs (AMD EPYC).", "HSE06 single points in our DFT code, with a search for lower electronic states (96 atoms): 30 s on one H200.", "r²SCAN+rVV10 single points in our DFT code, with a search for lower electronic states and Berry phases (96 atoms): 250 s on 8 vCPUs (AMD EPYC).", "r²SCAN single points in our DFT code, with a search for lower electronic states and Berry phases (96 atoms): 207 s on 16 vCPUs (AMD EPYC).", "PBEsol single points in our DFT code, with a search for lower electronic states and Berry phases (96 atoms): 62 s on 16 vCPUs (AMD EPYC).", "LDA single points in our DFT code, with a search for lower electronic states and Berry phases (96 atoms): 44 s on 16 vCPUs (AMD EPYC)."]}